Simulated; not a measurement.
{"formula": "RbMnH4", "space_group": "C2/m", "property": "magnetic ground state among collinear orders", "method": {"name": "r²SCAN", "program": "dft", "known_error": "On metals of V to Ni other than oxides and halides in our tests, it told rightly whether a magnet has a net moment or is an antiferromagnet in 82 of 96, made strong magnets' net moments 14% too large on average, and gave moments to 13 of 22 that have no magnetic order. Its competing phases and elements may have used any of our builds. Put on one zero, their energies agreed within 0.13 meV per atom in nine of ten, but about one magnetic run in fifty ended in another state."}, "notes": ["The moments are spins alone, and a site's is that within a sphere whose radius is about 0.4 of its atom's shortest bond.", "A label such as H1 counts that element's sites, in the structure's order.", "The polarisation is averaged over about 0.1 eV.", "r²SCAN can give a metal moments that are too large, or that the real one lacks, and can choose the wrong order."], "caution": "Some of these results are doubtful; see the notes after them.", "values": {"magnetic_order": "ferromagnetic", "kind_of_order_is_decided_in_this_method": false, "net_moment_μB_per_formula_unit": 3.0, "magnetisation_T": 0.42, "site_moments_μB": {"Mn": 2.48, "H1": -0.05, "H3": -0.08}, "spin_polarisation_at_fermi_level_percent": 100, "whole_band_gap_of_the_insulating_spin_eV": 0.87, "list_of_orders": [{"order": "spins opposed in none of the Mn–Mn pairs at 2.40 Å, all at 2.56 Å and half at 5.97 Å", "energy_meV_per_magnetic_atom": -58}, {"order": "spins opposed in none of the Mn–Mn pairs at 2.40 Å, all at 2.56 Å and none at 5.97 Å", "energy_meV_per_magnetic_atom": -58}, {"order": "spins opposed in none of the Mn–Mn pairs at 2.40 Å, all at 2.56 Å and all at 5.97 Å", "energy_meV_per_magnetic_atom": -57}, {"order": "parallel spins", "energy_meV_per_magnetic_atom": 0}, {"order": "spins opposed in all of the Mn–Mn pairs at 2.40 Å, all at 2.56 Å and all at 5.97 Å (1.1 μB on Mn)", "energy_meV_per_magnetic_atom": 172}]}, "structure": {"cell": {"a": 11.315, "b": 6.122, "c": 4.884, "beta": 97.19}, "sites": [["Rb", "4i", 0.1869, 0, 0.2053], ["Mn", "4i", 0.4699, 0, 0.7212], ["H", "4g", 0, 0.3206, 0], ["H", "4i", 0.3198, 0, 0.748], ["H", "8j", 0.0759, 0.3441, 0.5774]], "relaxed_in": "r²SCAN", "starting_structure": "a calculated one from the Alexandria database"}, "ground_state": {"method": "r²SCAN", "program": "dft", "energy_above_hull_meV_per_atom": 79}, "notes_on_the_results": {"notes": ["By their coarse meshes of k-points, the list's energies can be several meV off.", "The magnetic order is undecided, since the lowest states are too close to rank with confidence. One of them has opposed spins and no net moment, and the values are for another.", "This is the lowest state found from 31 collinear starts. The list's distances and energies, per Mn, are from rougher runs with fewer k-points, on one structure from earlier in the search, far from the final one. With the two compared states relaxed and with the full k-points, the best other state (spins opposed in none of the pairs at 2.40 Å, none at 2.56 Å and half at 5.97 Å) lies 0.5 meV per Mn higher. The gap depends on the order: in r²SCAN and on the same k-points, another state, with opposed spins and no net moment, has a gap of 0.22 eV. The list leaves out further states, from +0.3 up.", "It is a half-metal, with its gap in the minority spin.", "The ground state's bands, in r²SCAN, touch or overlap only slightly, and that functional can close a real gap."]}}